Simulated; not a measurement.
{"formula": "ZrRh3", "space_group": "Pm-3m", "property": "relaxed structure and ground state", "method": {"name": "optB86b-vdW", "program": "VASP 6.6.1", "in_general": "The crystal is relaxed with density functional theory in VASP, a plane-wave PAW code, using optB86b-vdW, a nonlocal van der Waals functional, with spin. DFT starts from a learned potential's guess (PET-MAD or PET-OMat) where that lies near the starting structure, and from the starting structure too where the guess goes far. A few collinear magnetic orders are tried wherever a moment survives, and the relaxation keeps the starting symmetry unless such an order lowers it. All this is at 0 K, for perfectly ordered crystals, without zero-point energy, spin–orbit coupling or a Hubbard U. VASP gives the energies, forces and stresses, and our own optimiser moves the atoms and the cell, with the stress corrected for the finite cutoff."}, "structure": {"cell": {"a": 3.929}, "sites": [["Zr", "1a", 0, 0, 0], ["Rh", "3c", 0, 0.5, 0.5]], "relaxed_in": "optB86b-vdW", "starting_structure": "a measured one from the Crystallography Open Database", "before_relaxation": {"space_group": "Pm-3m", "cell": {"a": 3.92}, "sites": [["Zr", "1a", 0, 0, 0], ["Rh", "3c", 0, 0.5, 0.5]]}}, "values": {"volume_Å3_per_atom": 15.17, "density_g_per_cm3": 10.95, "formation_energy_eV_per_atom": -0.71, "band_gap_eV": 0.0, "magnetic_order": "none"}, "measured": ["Measured at an unlisted temperature: a = 3.920 Å (Institute of Physics Conference Series 37, 85, 1978; COD 1539035). The relaxed volume is 0.7% larger."], "notes_on_the_results": {"notes": ["Relaxed ZrRh₃: space group Pm-3m, 4 atoms in the primitive cell, 15.17 Å³ per atom, 10.95 g/cm³", "Neighbours: Zr has 12 Rh at 2.78 Å [cuboctahedron]. Rh has 4 Zr at 2.78 Å and 8 Rh at 2.78 Å [cuboctahedron]. The shortest Zr–Zr distance is 3.93 Å.", "Formation energy: −0.710 eV per atom, from hcp Zr (space group P6_3/mmc) and fcc Rh (space group Fm-3m).", "Magnetism: no moments. No lower state came from starting with parallel spins.", "Band gap (optB86b-vdW): none, so it is a metal. The density of states at the Fermi level, averaged over about 0.1 eV, is 0.88 per eV per atom."]}, "run_times": {"this_calculation": ["VASP, optB86b-vdW single point, 3 runs (4 atoms, light settings): from 18 s (500 k-points) to 53 s (500 k-points, spin-polarised) on 16 vCPUs, summing to 92 s.", "The learned potential PET-OMat, finite-difference Hessian to precondition DFT's relaxation, 2 runs (4 atoms): 11 s each on 4 vCPUs (Intel Xeon).", "VASP, optB86b-vdW relaxation, 2 runs (4 atoms, 3 steps): 51 s (500 k-points) and 1.9 min (2,048 k-points) on 16 vCPUs.", "VASP, optB86b-vdW single point with band energies (4 atoms, 686 k-points, bands at 85 k-points): 44 s on 16 vCPUs (AMD EPYC).", "Together these used 81 vCPU-minutes."]}}